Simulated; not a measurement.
{"formula": "Mg2Zn2Sn", "space_group": "Cmmm", "property": "optical response and colour of a metal", "method": {"name": "r²SCAN", "program": "dft", "known_error": "In our tests on 21 metals, its reflectance near 633 nm missed the measured one by 4 percentage points in the median, but by 19 to 28 in copper, TiN and AuAl₂, and in an earlier test by 38 in VN."}, "notes": ["The spectrum is that of independent particles, without local fields or spin–orbit coupling. The free electrons' damping isn't calculated, but taken as 0.1 eV. The transitions between bands are smeared by 0.1 eV, and their lifetimes, which would smooth peaks and dips, are left out.", "A reflectance is a flat surface's at normal incidence, and the colour is that of its mirror reflection in daylight. They and ε are means over polarisations. The film is free-standing and has that mean ε, and the sunlight is AM1.5G. The sphere is far smaller than the wavelength, and a value for a range is a mean over photon energy. The dip is the lowest clear local minimum from 390 to 750 nm, and its place is only rough.", "The lowest plasmon is taken as the first energy at which ε₁ rises through zero with an ε₂ under 2, or under 5 if that zero is sharp. The strongest peak of energy loss can lie far higher. Over 8 eV ε₁ often grazes zero, so the plasmon can be many eV wide, and another zero could have counted. Its energy hasn't been tested against measurement.", "The remaining notes are on the crystal's structure and ground state.", "r²SCAN puts grey tin, the reference for Sn, about 0.1 eV per atom too far below white tin, the metal (against the real difference in Mehl et al., arXiv:2010.07168). So a metal's formation energy can be about 0.1 eV too high for each Sn atom, as our fit to measured intermetallics also finds, with a wide scatter. That changes its energy above the hull only where elemental Sn is a competing phase."], "structure": {"cell": {"a": 4.318, "b": 13.642, "c": 3.284}, "sites": [["Mg", "4i", 0, 0.1232, 0], ["Zn", "4j", 0, 0.2951, 0.5], ["Sn", "2c", 0.5, 0, 0.5]], "relaxed_in": "r²SCAN", "starting_structure": "a calculated one from the Alexandria database"}, "values": {"unscreened_plasma_energy_of_free_electrons_eV": 8.39, "least_unscreened_plasma_energy_over_polarisations_eV": 7.5, "polarisation_of_plasmon_and_onset": "along c", "lowest_plasmon_eV": 12.41, "interband_onset_eV": null, "reflectance_percent": {"450 nm": 76, "550 nm": 78, "633 nm": 73, "650 nm": 73}, "permittivity_at_633_nm": {"ε1": -9.2, "ε2": 26}, "dip_in_reflectance": {"wavelength_nm": 660, "reflectance_percent": 72}, "interband_ε2": {"0.5 eV": 72, "0.75 eV": 37, "1 eV": 26, "1.25 eV": 20, "1.5 eV": 20, "2 eV": 27, "3 eV": 11, "5 eV": 2.3}, "plasmonic_quality_−ε1/ε2_at_633_nm": 0.35, "colour_CIELAB": {"L*": 90, "a*": -2, "b*": 0, "C*": 2}, "sunlight_absorbed_by_an_opaque_piece_percent": 20, "daylight_through_a_10_nm_film_percent": 13, "width_of_hyperbolic_range_eV": 0.0, "absorption_of_a_small_sphere_in_water_um2_per_um3": {"400 to 700 nm": 8.6, "700 to 1350 nm": 3.0}, "mean_interband_ε2_from_800_to_2500_nm": 30}, "ground_state": {"method": "r²SCAN", "program": "dft", "energy_above_hull_meV_per_atom": 104, "magnetic_order": "none"}, "notes_on_the_results": {"notes": ["The free electrons' plasma energy is 8.39 eV (7.5 along a, 8.0 along b and 9.5 along c). The plasmon is given for light polarised along c, where the crystal conducts best. With the transitions between bands, the lowest plasmon lies at 12.41 eV, where that polarisation's ε₁ rises through zero and ε₂, with the free electrons' part, is 0.32.", "Up to 8 eV, the mean ε₂ of the transitions between bands has a local peak of 31 at 2.1 eV. For light polarised along c, the ε₂ of the transitions between bands is already over 1 at 0.3 eV, the lowest energy that is looked at, so no onset is given. A clear window, in which it stays under 1 just above the plasmon, is looked for only where the plasmon lies under 5 eV.", "At 633 nm, by axis, ε is 16 + 33i along a, −22 + 37i along b and −21 + 7.5i along c. Depending on the polarisation, it reflects 57% along a, 75% along b and 87% along c, a contrast of 30 points.", "The absorption of a small sphere of it in water has no strong, clear peak between 0.5 and 5 eV, but rises to 84 μm² per μm³ by 5 eV. The sphere's plasmon needs ε₁ near −3.5 and a small ε₂.", "From 1.56 eV to 2.16 eV, ε₁ is negative for one polarisation and positive for another. But to count as hyperbolic it has to be larger in size than ε₂ in both, and no such range is 0.05 eV wide. Within that stretch it comes nearest at 1.88 eV, where ε is 14 + 26i along a, −22 + 34i along b and −24 + 7.3i along c.", "The remaining notes are on the crystal's structure and ground state.", "The crystal's relaxation began in space group P2/m with 5 atoms in the primitive cell, and ended within 0.03 Å of the higher symmetry of space group Cmmm."]}, "run_times": {"this_property": ["r²SCAN single point with independent-particle optics (5 atoms, 660 k-points, 330-point k-mesh for the optics, 61 bands, k·p interpolation between the k-points): 44 s on 4 vCPUs (AMD EPYC)."]}}